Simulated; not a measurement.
{"formula": "Zr3CrMn8", "space_group": "P1", "property": "electric field gradients and quadrupole couplings", "method": {"name": "r²SCAN", "program": "dft", "known_error": "In our tests on 74 crystals, none a known magnet or with a U, 83 quadrupole couplings lay typically 10% from the measured ones, but small ones can be far off, and in four salts with nearly degenerate d orbitals Fe's Mössbauer splittings were mostly 1.6 to 3 times too large."}, "notes": ["The gradients are for atoms at rest. Vzz is the tensor's principal value of largest size. A coupling is the size of eQVzz/h, for the isotope's tabulated quadrupole moment Q (Stone, IAEA, INDC(NDS)-0833, 2021). A site's number counts its element's sites in the structure's order.", "The gradients are those of the magnetic state, whose order, uneven filling of the orbitals or slight distortion can give a site a gradient or an asymmetry that the structure's symmetry forbids. Where it makes a site's atoms differ, the largest is given. An NQR line leaves out the hyperfine field of that order, which would split it.", "The remaining notes are on the crystal's structure and ground state.", "r²SCAN puts the magnetic metals Cr, Fe and Co too low in energy beside many of their compounds, so one that has been made can seem unstable, most of all where that element is among its competing phases.", "r²SCAN can give a metal moments that are too large, or that the real one lacks, and can choose the wrong order.", "r²SCAN's large moments on Mn made several metals' volumes over 5% too large in our tests."], "caution": "Some of these results are doubtful; see the notes after them.", "values": {"sites": {"Zr1": {"Vzz_1e21_V_per_m2": -2.7, "asymmetry": 0.63, "isotope": "91Zr", "quadrupole_coupling_size_MHz": 11.5, "highest_NQR_line_MHz": 3.24}, "Zr2": {"Vzz_1e21_V_per_m2": -3.64, "asymmetry": 0.3, "isotope": "91Zr", "quadrupole_coupling_size_MHz": 15.5, "highest_NQR_line_MHz": 4.57}, "Zr3": {"Vzz_1e21_V_per_m2": -4.29, "asymmetry": 0.54, "isotope": "91Zr", "quadrupole_coupling_size_MHz": 18.3, "highest_NQR_line_MHz": 5.21}, "Cr": {"Vzz_1e21_V_per_m2": 0.52, "asymmetry": 0.61, "isotope": "53Cr", "quadrupole_coupling_size_MHz": 1.87, "highest_NQR_line_MHz": 0.992}, "Mn1": {"Vzz_1e21_V_per_m2": -1.86, "asymmetry": 0.44, "Vzz_axis": "at 37° to its shortest bond (to Mn)", "isotope": "55Mn", "quadrupole_coupling_size_MHz": 14.8, "highest_NQR_line_MHz": 4.29}, "Mn2": {"Vzz_1e21_V_per_m2": 2.79, "asymmetry": 0.83, "Vzz_axis": "at 89° to its shortest bond (to Mn)", "isotope": "55Mn", "quadrupole_coupling_size_MHz": 22.3, "highest_NQR_line_MHz": 6.06}, "Mn3": {"Vzz_1e21_V_per_m2": 1.37, "asymmetry": 0.73, "Vzz_axis": "at 68° to its shortest bond (to Mn)", "isotope": "55Mn", "quadrupole_coupling_size_MHz": 10.9, "highest_NQR_line_MHz": 3.03}, "Mn4": {"Vzz_1e21_V_per_m2": -2.19, "asymmetry": 0.28, "Vzz_axis": "at 57° to its shortest bond (to Mn)", "isotope": "55Mn", "quadrupole_coupling_size_MHz": 17.5, "highest_NQR_line_MHz": 5.18}, "Mn5": {"Vzz_1e21_V_per_m2": -2.28, "asymmetry": 0.63, "Vzz_axis": "at 28° to its shortest bond (to Mn)", "isotope": "55Mn", "quadrupole_coupling_size_MHz": 18.2, "highest_NQR_line_MHz": 5.12}, "Mn6": {"Vzz_1e21_V_per_m2": 1.4, "asymmetry": 0.71, "Vzz_axis": "at 64° to its shortest bond (to Mn)", "isotope": "55Mn", "quadrupole_coupling_size_MHz": 11.2, "highest_NQR_line_MHz": 3.11}, "Mn7": {"Vzz_1e21_V_per_m2": -1.74, "asymmetry": 0.65, "Vzz_axis": "at 25° to its shortest bond (to Mn)", "isotope": "55Mn", "quadrupole_coupling_size_MHz": 13.9, "highest_NQR_line_MHz": 3.9}, "Mn8": {"Vzz_1e21_V_per_m2": -2.02, "asymmetry": 0.81, "Vzz_axis": "at 28° to its shortest bond (to Mn)", "isotope": "55Mn", "quadrupole_coupling_size_MHz": 16.1, "highest_NQR_line_MHz": 4.4}}}, "structure": {"cell": {"a": 5.105, "b": 5.184, "c": 8.918, "alpha": 73.41, "beta": 73.48, "gamma": 60.54}, "sites": [["Zr", "1a", 0, 0, 0], ["Zr", "1a", 0.1316, 0.1234, 0.6238], ["Zr", "1a", 0.6216, 0.6283, 0.1356], ["Cr", "1a", 0.5038, 0.496, 0.507], ["Mn", "1a", 0.0707, 0.5764, 0.3211], ["Mn", "1a", 0.0805, 0.0787, 0.3164], ["Mn", "1a", 0.0928, 0.5472, 0.8144], ["Mn", "1a", 0.3106, 0.3163, 0.066], ["Mn", "1a", 0.577, 0.0791, 0.3233], ["Mn", "1a", 0.5807, 0.054, 0.8121], ["Mn", "1a", 0.5884, 0.5541, 0.8066], ["Mn", "1a", 0.8218, 0.8121, 0.565]], "relaxed_in": "r²SCAN", "starting_structure": "a calculated one from the Alexandria database"}, "ground_state": {"method": "r²SCAN", "program": "dft", "energy_above_hull_meV_per_atom": 81, "magnetic_order": "ferrimagnetic", "kind_of_order_is_decided_in_this_method": false}, "notes_on_the_results": {"notes": ["By Löwdin's projections, Mn2's d orbitals hold 5.68 electrons, and dxy + dx²−y² − (dxz + dyz)/2 − dz² is +0.04, with z along the axis of Vzz; Mn4's d orbitals hold 5.65 electrons, and dxy + dx²−y² − (dxz + dyz)/2 − dz² is −0.09, with z along the axis of Vzz; Mn5's d orbitals hold 5.63 electrons, and dxy + dx²−y² − (dxz + dyz)/2 − dz² is −0.07, with z along the axis of Vzz. These counts move charge from anions to cations, so they compare only between sites with like neighbours, and to about 0.03 electron. A positive imbalance makes Vzz more positive, but uneven p orbitals, which aren't counted, often outweigh it.", "At Zr1, Zr2, Zr3 and Cr, a coarser mesh of k-points may change the gradient by up to a quarter, or by 0.04 × 10²¹ V/m² where it is small.", "Where the asymmetry is near 1, Vzz's sign and axis say little.", "The remaining notes are on the crystal's structure and ground state.", "The crystal's relaxation began in space group R3m with 12 atoms in the primitive cell, and didn't keep that symmetry.", "The magnetic order is undecided, since the lowest states are too close to rank with confidence.", "Against the structure on which the magnetic orders were first compared, the lowest one's relaxation strains the crystal by up to 2.2% and shifts atoms by up to 0.12 Å."]}, "run_times": {"this_property": ["r²SCAN single point with electric field gradients, 2 runs (12 atoms, spin-polarised): 4.1 min (500 k-points) and 8.1 min (1,008 k-points) on 16 vCPUs (Intel Xeon).", "r²SCAN single point (12 atoms, 500 k-points, spin-polarised): 6.3 min on 16 vCPUs (Intel Xeon).", "Together these used 4.9 vCPU-hours."]}}